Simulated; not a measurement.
{"step": "CHOH* → CH* + OH*", "face": "θ-CuAl₂(001)", "about": "Part of a network of reactions for the thermal atomic layer deposition of CuAl2 on itself. The slab was cut from the crystal at rev-vdW-DF2's lattice (a = 6.044, c = 4.870 Å), and is 7.1 Å thick, with its lowest 55% of atoms held and Al outermost. In rev-vdW-DF2 it had the lowest surface energy of 29 endings of 9 low-index faces that aren't polar, each in its smallest cell, at chemical potentials midway between those of the film's equilibria with its two neighbouring solids. In rev-vdW-DF2's tests of this slab with Cl, CO and an adatom, a finer k-mesh than the energies' moved an energy of adsorption by up to 0.07 eV (5.8%), a wider cell (where the site was the same) by 0.02 eV (1.8%), and more held layers by 0.10 eV (8.0%), where the percentages are of those energies' mean size. The film is taken to be this form of the crystal, though it may grow in another, or be amorphous.", "method": "Plane-wave PAW DFT in our DFT code. rev-vdW-DF2 made the structures and vibrations, from starts that learned potentials proposed, and r²SCAN+rVV10, optB88-vdW and RPBE are single points on those structures. optB88-vdW is close kin to rev-vdW-DF2, so their agreement shows little, and RPBE has no dispersion, so it binds large fragments too weakly. A star marks what is adsorbed. Each fragment is alone in its cell on a clean face, where a film that grows is crowded and rough. Energies are electronic, with no zero-point energy unless they say so. The slab is Al64Cu24, with its lowest 48 atoms held, in a cell of 1.46 nm² by 22.5 Å, with a dipole correction. Its k-mesh is 3×3 for structures and 3×3 for energies, which are extrapolated from a Gaussian smearing of 0.2 eV. Each energy had a search for lower electronic states. rev-vdW-DF2's also tested for a magnet, and the other methods have spin only where it found one. Wavenumbers are with the slab held still, so by the reduced mass the stretch of a bond to one of its atoms is too low, by up to about half where that atom is much the lighter. Reactants and products are each at their lowest found, and apart, from runs that aren't among those timed here. Atoms count as bonded within 1.22 times the sum of their covalent radii plus 0.1 Å, and hollows of different stacking aren't told apart.", "search": "The learned potential PET-MAD began 18 scans and 40 guesses with the bonds half made, and refined the lowest, which it also tried at 24 other places. Another learned potential climbed from 32 copies of the lowest tops. DFT tried 2 of the lowest paths, and a lower one may exist. Moves between sites and conformers are taken to be faster than the step. One calculator jumped between all these structures, which is the likely cause of any warning on its trajectory's energy.", "known_errors": ["Against 15 barriers of small molecules on Ru, Rh, Ir and NiAl, derived from measurements (three are those of functionals that match molecular beams, one of them RPBE), the mean absolute error was 0.41 eV (46% of the mean size) in rev-vdW-DF2, 0.50 (55%) in r²SCAN+rVV10, 0.35 (39%) in optB88-vdW and 0.16 (18%) in RPBE. On average rev-vdW-DF2 put the 7 from the gas 0.56 eV (77%) too low, the 5 splittings on the surface 0.29 eV (31%) too low and the 3 recombinations 0.28 eV (22%) too high. In rev-vdW-DF2, 29 differences between them of over 0.2 eV (0.87 on average) were 58% off, and 86% had the right sign. So rev-vdW-DF2 missed our pass mark (0.2 eV and 25%, with differences under 50% off and 85% right in sign). RPBE met it. Trends between faces are barely tested. No measured case had a halogen, a precursor or a large ligand, or was on Mo or a silicide.", "A random 162 steps were searched again on PET-MAD alone, about three times as hard and from another seed. In rev-vdW-DF2 its top was over 0.1 eV lower (about 14% of a typical barrier) in 24, and that much higher in 11. Only 10 of the lower ones were converged saddles that lead to the products, and those were at most 0.5 eV lower.", "As a test of the program alone, VASP made r²SCAN+rVV10 single points on the same structures for 1099 steps of smaller fragments without spin. Its barriers differed from our DFT code's by a mean 0.004 eV (0.6% of their mean size), and by at most 0.03."], "outcome": "The top is a saddle that was converged on DFT's forces, with a negative curvature along its mode. DFT relaxations from its two sides gave the structures before and after it. Those could stop at 0.05 eV/Å, so either may be a shelf and no true minimum.", "top_above_the_reactants_eV": {"rev-vdW-DF2": 0.34, "r²SCAN+rVV10": 0.44, "optB88-vdW": 0.27, "RPBE": 0.33, "range": "0.17 eV, 49% of their mean size (0.17 eV without RPBE)"}, "reaction_energy_eV": {"rev-vdW-DF2": -1.66, "r²SCAN+rVV10": -1.81, "optB88-vdW": -1.73, "RPBE": -1.67, "range": "0.15 eV, 9% of their mean size (0.15 eV without RPBE)", "signs": "agree"}, "rates": {"about": "By transition-state theory, at kT/h over the highest in free energy of the top and the two sides, with no tunnelling, diffusion or count of equivalent paths. Where two fragments meet, a constant is per site, and is to be multiplied by both coverages. The adsorbate's atoms vibrate harmonically on a rigid slab, with imaginary modes and those under 50 cm⁻¹ raised to that, which understates the entropy of what is loosely bound.", "°C": [200, 300, 400], "forward": {"rev-vdW-DF2_zero_point_change_to_the_top_eV": -0.08, "rev-vdW-DF2_prefactor_over_the_top_at_300_°C_per_s": "1.5e+13", "log10_rate_constant_per_s": {"rev-vdW-DF2": [10.4, 10.9, 11.3], "r²SCAN+rVV10": [9.2, 10.0, 10.5], "optB88-vdW": [11.0, 11.5, 11.8], "RPBE": [10.5, 11.0, 11.4], "range": [1.8, 1.5, 1.3], "range_without_RPBE": [1.8, 1.5, 1.3]}}, "backward": {"rev-vdW-DF2_zero_point_change_to_the_top_eV": -0.01, "rev-vdW-DF2_prefactor_over_the_top_at_300_°C_per_s": "1.1e+13", "log10_rate_constant_per_s": {"rev-vdW-DF2": [-8.1, -4.4, -1.8], "r²SCAN+rVV10": [-10.8, -6.6, -3.7], "optB88-vdW": [-8.2, -4.5, -1.9], "RPBE": [-8.1, -4.4, -1.8], "range": [2.7, 2.2, 1.9], "range_without_RPBE": [2.7, 2.2, 1.9]}}}, "in_rev-vdW-DF2": {"apart": {"CHOH*": "C to 2 Al; O to 1 Al", "CH*": "C to 3 Al", "OH*": "O to 2 Al"}, "along_the_path": {"before": {"eV_against_the_top_on_the_structures_mesh": -0.33, "parting_C1–O3_Å": 1.53, "bonded": "C to 2 Al; O to 1 Al"}, "top": {"eV_against_the_top_on_the_structures_mesh": 0.0, "parting_C1–O3_Å": 1.97, "bonded": "C to 2 Al; O to 1 Al"}, "after": {"eV_against_the_top_on_the_structures_mesh": -1.57, "parting_C1–O3_Å": 3.25, "bonded": "C to 3 Al; O to 1 Al"}}, "at_the_top": {"bonds_to_the_slab_Å": {"C1–Al(s)": [1.98, 1.98], "O3–Al(s)": [1.84]}, "own_bonds_Å": {"C1–H2": 1.1, "O3–H4": 0.98}, "bader_charge_e": -1.9, "bader_charges_e": {"C1": -1.28, "H2": 0.05, "O3": -1.22, "H4": 0.55}, "work_function_eV": {"clean": 4.06, "with_it": 3.93}, "largest_move_of_a_slab_atom_Å": 0.3, "wavenumbers_cm-1": "417i 150 180 425 475 506 546 713 772 855 3031 3632", "structure_Å": "C1 0.00 0.00 1.32; H2 0.29 0.25 2.35; O3 -1.31 -1.38 1.86; H4 -1.94 -0.89 2.42; Al(s) 1.14 -1.06 0.10; Al(s) -1.03 1.13 0.07; Al(s) -1.98 -2.00 0.26"}}, "run_times": ["a search for a fragment's poses with the learned potential PET-MAD (92 atoms): 133 s on 16 vCPUs (AMD EPYC).", "a search for a step's saddles with the learned potential PET-MAD (92 atoms): 1,057 s on 16 vCPUs (AMD EPYC).", "rev-vdW-DF2 search for a saddle and its ends in our DFT code, with the learned potential PET-MAD choosing the steps (92 atoms): 667 s on 16 vCPUs (AMD EPYC).", "rev-vdW-DF2 relaxation of a slab in our DFT code (88 atoms): 45 s on 16 vCPUs (AMD EPYC).", "rev-vdW-DF2 single point on a slab in our DFT code, with a search for lower electronic states, 3 runs (88 to 92 atoms): 23 to 355 s each on 16 vCPUs (AMD EPYC).", "r²SCAN+rVV10 single point on a slab in our DFT code, with a search for lower electronic states, 2 runs (88 to 92 atoms): 96 to 184 s each on 16 vCPUs (AMD EPYC).", "optB88-vdW single point on a slab in our DFT code, with a search for lower electronic states, 2 runs (88 to 92 atoms): 29 to 64 s each on 16 vCPUs (AMD EPYC).", "RPBE single point on a slab in our DFT code, with a search for lower electronic states, 2 runs (88 to 92 atoms): 28 to 41 s each on 16 vCPUs (AMD EPYC).", "searches for saddles and their ends with a learned potential, and not DFT (92 atoms): 12 s on one shared H100.", "rev-vdW-DF2 force constants of an adsorbate by finite differences in our DFT code (92 atoms): 724 s on 16 vCPUs (AMD EPYC)."]}